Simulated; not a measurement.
{"formula": "BaCaCuO3", "space_group": "C2/m", "property": "surface energy and band edges", "of": {"face": "(1 1 -1)", "termination": "Ba, with O at 0.27 Å beneath it as cut"}, "method": {"name": "r²SCAN on a slab, with HSE06 for the band edges that are marked so", "program": "dft", "known_error": "Magnets with a gap are untested, and on ten faces of other crystals ionisation energies were on average 0.8 eV too low in r²SCAN and 0.4 eV off in HSE06, and up to 1.7 and 1.1 too low."}, "notes": ["The slab was started in the crystal's magnetic order, and no other was tried at the face.", "The band edges are the crystal's own, and leave out the face's states in the gap.", "The moments are sizes, for each element's outermost atoms, however deep those lie. Each is within a sphere whose radius is about 0.4 of its atom's shortest bond, so a change in that bond at the face changes the value by that alone.", "The cut breaks 11.6 Ba–O (2.68 to 2.81 Å), 7.8 Ca–O (2.52 to 2.54 Å) and 3.9 Cu–O (1.95 Å) bonds per nm², for the two new faces together.", "The slab's atoms weren't shaken in DFT, so any distortion that orders the orbitals at the face may have been missed. In our tests with a U on six faces whose ions have a choice of orbitals, shaking lowered two surface energies, by 12 and 23%.", "The slab is bare and stoichiometric. A learned potential (PET-OMat) chose its cut and starting positions, from which r²SCAN relaxed it, with its middle held. A reconstruction may have been missed.", "The remaining notes are on the crystal's structure and ground state.", "r²SCAN can choose the wrong magnetic order, or give one to a crystal that really has none."], "caution": "Some of these results are doubtful; see the notes after them.", "structure": {"cell": {"a": 12.998, "b": 3.91, "c": 7.148, "beta": 105.47}, "sites": [["Ba", "4i", 0.1447, 0, 0.0771], ["Ca", "4i", 0.1484, 0, 0.5685], ["Cu", "4i", 0.498, 0, 0.7137], ["O", "4i", 0.001, 0, 0.2859], ["O", "4i", 0.3418, 0, 0.6483], ["O", "4i", 0.3481, 0, 0.2024]], "relaxed_in": "r²SCAN", "starting_structure": "a calculated one from the Alexandria database", "slab": {"atoms": 144, "thickness_A": 20.4, "surface_cell": {"a": 8.51, "b": 12.35, "gamma": 101.1}}}, "values": {"surface_energy_J_per_m2": 0.81, "ionisation_energy_eV": 3.21, "electron_affinity_eV": 2.12, "ionisation_energy_hse06_eV": 3.83, "electron_affinity_hse06_eV": 1.22, "gap_at_face_eV": 0.69, "empty_surface_states_below_conduction_bottom_eV": 0.4, "tensile_surface_stress_averaged_over_directions_N_per_m": 1.7, "outer_atoms_move_out_from_slab_middle_A": {"Ba": 0.04}, "moment_within_spheres_of_topmost_atoms_μB": {"Cu": 0.27}, "their_moment_within_spheres_in_the_crystal_μB": {"Cu": 0.45}}, "ground_state": {"method": "r²SCAN", "program": "dft", "energy_above_hull_meV_per_atom": 39, "magnetic_order": "antiferromagnetic"}, "notes_on_the_results": {"notes": ["HSE06 changes the step in potential across the face by 0.5 eV, far more than usual, so its band edges are less sure.", "Another cut of this face gives 0.84 J/m².", "The remaining notes are on the crystal's structure and ground state.", "Without a U, the gap in r²SCAN of a compound with moments on an open d shell can be several times too narrow."]}, "run_times": {"this_property": ["The learned potential PET-OMat, first guess at the structure, which DFT may not use (24 atoms): 10 s on 4 vCPUs (AMD EPYC).", "The learned potential PET-OMat, screening and relaxations of candidate slabs, 4 runs: from 67 s (at most 96 atoms, 1 face) to 5.8 min (at most 96 atoms, 12 faces) on 16 vCPUs (AMD EPYC), summing to 10 min.", "r²SCAN relaxation in a fixed cell, 8 runs (spin-polarised, cell with vacuum): from 22 s (48 atoms, 9 k-points, 6 steps) to 13 min (144 atoms, 6 k-points, 5 steps) on 16 vCPUs, summing to 27 min.", "r²SCAN single point, 15 runs (spin-polarised): from 8 s (24 atoms, 36 k-points) to 4.8 min (144 atoms, 12 k-points, cell with vacuum) on 16 vCPUs, summing to 22 min.", "r²SCAN single point with band energies, 5 runs (spin-polarised): from 6 s (24 atoms, 18 k-points, bands at 1 k-point) to 9.4 min (144 atoms, 12 k-points, bands at 17 k-points, cell with vacuum) on 16 vCPUs (AMD EPYC), summing to 20 min.", "HSE06 single point with band energies (24 atoms, 18 k-points, bands at 6 k-points, spin-polarised): 67 s on 16 vCPUs (Intel Xeon).", "HSE06 single point, 4 runs (spin-polarised, cell with vacuum): from 1.7 min (48 atoms, 4 k-points) to 25 min (96 atoms, 4 k-points) on 16 vCPUs, summing to 49 min.", "Together these used 35 vCPU-hours.", "These runs were for 4 cuts of its faces together."]}}